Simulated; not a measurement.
{"fragment": "NH2", "formula": "H2N", "covered_by": "CH2CHCH2*, 3 in the cell, or 2.9 a nm²", "face": "Ir(111)", "about": "Part of a network of reactions for the thermal atomic layer deposition of Ir on itself. The slab was cut from the crystal at rev-vdW-DF2's lattice (a = 3.859 Å), and is 11.1 Å thick, with its lowest 67% of atoms held. In rev-vdW-DF2's tests of this slab with Cl, CO and an adatom, a finer k-mesh than the energies' moved an energy of adsorption by up to 0.02 eV (1.0%), a wider cell (where the site was the same) by 0.05 eV (2.3%), and more held layers by 0.06 eV (2.9%), where the percentages are of those energies' mean size.", "method": "Plane-wave PAW DFT in our DFT code. rev-vdW-DF2 made the structures and vibrations, from starts that learned potentials proposed, and r²SCAN+rVV10, optB88-vdW and RPBE are single points on those structures. optB88-vdW is close kin to rev-vdW-DF2, so their agreement shows little. RPBE has no dispersion, so it binds large fragments too weakly, to the slab and to each other. A star marks what is adsorbed. Energies are electronic, with no zero-point energy unless they say so. PET-MAD ran with D3 dispersion. The slab is Ir96, with its lowest 64 atoms held, in a cell of 1.03 nm² by 27.5 Å, with a dipole correction. Its k-mesh is 2×2 shifted for structures and 3×3 shifted for energies, which are extrapolated from a Gaussian smearing of 0.2 eV. Each energy had a search for lower electronic states. rev-vdW-DF2's also tested for a magnet, and the other methods have spin only where it found one. In a bond or a structure the slab's atoms are marked (s) and the layer's (l), and z is from the slab's highest atom under the layer alone. Atoms count as bonded within 1.22 times the sum of their covalent radii plus 0.1 Å, and hollows of different stacking aren't told apart. Wavenumbers are with the slab held still, so by the reduced mass the stretch of a bond to one of its atoms is too low, by up to about half where that atom is much the lighter. The layer is held still too, so the stretch of a heavy atom's bond to one of its light atoms can be several times too low. The layer's copies are spectators, and whatever the equation names is added to them. Every structure has that same count, which stay whole on the slab but are arranged anew, and its energy is taken against the layer alone, as its own search arranged it, which needn't be the lowest way. What is added can squeeze the spectators into the rest of a small cell, which can cost more than on a wide face at this coverage. Only a metal atom that is added, bare or in a complex, may bond to spectators, and not if one of its ligands is their like. Any other bond to one counts as another species, and so as another step. Whether such a layer would form, or last at a process's temperature, isn't tested here.", "the_layer_alone_in_rev-vdW-DF2": {"copies_by_their_bonds": {"C to 1 Ir (×3)": 3}}, "known_errors": ["Against 9 binding energies of H, O and small molecules on Ru, Rh and Ir, derived from measurements, the mean absolute error was 0.33 eV (29% of the mean size) in rev-vdW-DF2, 0.49 (43%) in r²SCAN+rVV10, 0.33 (29%) in optB88-vdW and 0.29 (25%) in RPBE. In rev-vdW-DF2, all of them were too strong. RPBE's error is mostly that of NH₃ and two alkanes, which it binds too weakly or not at all. In rev-vdW-DF2, 7 differences between them of over 0.2 eV (0.61 on average) were 25% off, and 100% had the right sign. So rev-vdW-DF2 missed our pass mark (0.2 eV and 25%, with differences under 50% off and 85% right in sign). Trends between faces are barely tested. No measured case had a halogen, a precursor or a large ligand, or was on Mo or a compound.", "That check is of clean faces. Among spectators only two values were checked, water's binding among O on Ru and CO's barrier to burning among O on Rh (with 0.44 of a layer, against the measured 0.5), and the mean absolute error was 0.18 eV (20% of the mean size) in rev-vdW-DF2, 0.33 (37%) in r²SCAN+rVV10, 0.18 (21%) in optB88-vdW and 0.27 (30%) in RPBE. These are too few for a pass.", "A lower arrangement may exist. A fragment that is no step's reactant has seldom had such a start.", "Of 161 random states and tops on covered faces, a search twice as long from another seed found one lower by over 0.1 eV for 29 (18%), by 1.12 eV at most, and only a higher one for 25. It found one for 1 of the 2 that had none.", "In 14 random cases with no spin in the narrower cells, VASP's r²SCAN+rVV10 gave the saddles' heights over their two ends within 0.008 eV of this program's on average (1.0% of their mean size), and 0.04 eV at worst."], "search": "The learned potential PET-MAD relaxed 72 starts, and then 32 changes to the lowest. Some were set aside, as it bonded to a spectator (9 starts); a spectator broke up (6 starts). Another learned potential relaxed the lowest again. DFT relaxed 5 of the proposed structures.", "reaction": "NH3(g) → NH2* + 0.5 H2(g)", "its_energy_eV": {"covered": {"rev-vdW-DF2": -0.24, "r²SCAN+rVV10": -0.35, "optB88-vdW": -0.22, "RPBE": 0.54, "range": "0.89 eV, 264% of their mean size (0.13 eV without RPBE)", "signs": "differ, but only by RPBE's"}, "clean": {"rev-vdW-DF2": -0.5, "r²SCAN+rVV10": -0.61, "optB88-vdW": -0.47, "RPBE": 0.08}}, "rise_from_the_clean_face_eV": {"rev-vdW-DF2": 0.27, "r²SCAN+rVV10": 0.26, "optB88-vdW": 0.25, "RPBE": 0.46, "range": "0.21 eV, 68% of their mean size (0.02 eV without RPBE)", "signs": "agree"}, "in_rev-vdW-DF2": {"bonded": "N to 2 Ir", "bonded_on_the_clean_face": "N to 2 Ir", "bonds_to_the_slab_Å": {"N1–Ir(s)": [2.1, 2.12]}, "own_bonds_Å": {"N1–H2": 1.02, "N1–H3": 1.02}, "bader_charge_e": -0.25, "bader_charges_e": {"N1": -0.97, "H2": 0.36, "H3": 0.36}, "work_function_eV": {"the_layer_alone": 4.14, "with_it": 3.92}, "wavenumbers_cm-1": "223 317 482 688 743 763 1469 3311 3416", "to_the_nearest_spectators_Å": ["H3–H(l) 2.47", "H2–H(l) 3.15", "N1–H(l) 3.22"], "structure_Å": "N1 0.00 0.00 1.48; H2 -0.02 0.84 2.06; H3 -0.02 -0.84 2.07; Ir(s) 1.33 0.03 -0.17; Ir(s) -1.35 0.03 -0.13; H(l) 2.23 -1.79 2.44; H(l) 2.08 3.19 2.21; H(l) 3.04 0.08 2.52"}, "run_times": ["a search for a fragment's layers with the learned potential PET-MAD (152 atoms): 3,305 s on 16 vCPUs (AMD EPYC).", "anneals by molecular dynamics, and relaxations with a learned potential, and not DFT (120 atoms): 92 s on one shared H100.", "relaxations with a learned potential, and not DFT, 2 runs (120 to 123 atoms): 1 to 2 s each on one shared H100.", "rev-vdW-DF2 relaxation of a slab in our DFT code, 10 runs (120 to 123 atoms): 116 to 328 s each on 16 vCPUs (AMD EPYC, Intel Xeon).", "rev-vdW-DF2 single point on a slab in our DFT code, with a search for lower electronic states, 4 runs (120 to 123 atoms): 62 to 687 s each on 16 vCPUs (AMD EPYC, Intel Xeon).", "a search for a fragment's poses with the learned potential PET-MAD (99 atoms): 102 s on 16 vCPUs (AMD EPYC).", "a search for a fragment's poses among spectators with the learned potential PET-MAD (123 atoms): 480 s on 16 vCPUs (Intel Xeon).", "r²SCAN+rVV10 single point on a slab in our DFT code, with a search for lower electronic states, 2 runs (120 to 123 atoms): 332 to 342 s each on 16 vCPUs (AMD EPYC, Intel Xeon).", "optB88-vdW single point on a slab in our DFT code, with a search for lower electronic states, 2 runs (120 to 123 atoms): 81 to 115 s each on 16 vCPUs (AMD EPYC).", "RPBE single point on a slab in our DFT code, with a search for lower electronic states, 2 runs (120 to 123 atoms): 81 to 95 s each on 16 vCPUs (AMD EPYC).", "rev-vdW-DF2 force constants of an adsorbate by finite differences in our DFT code (123 atoms): 942 s on 16 vCPUs (Intel Xeon)."]}